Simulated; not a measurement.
{"formula": "NiRh2PtAl4", "space_group": "R-3m", "property": "electric field gradients and quadrupole couplings", "method": {"name": "r²SCAN", "program": "our DFT code", "known_error": "These runs use our DFT code's usual PAW data, as the ground state did."}, "notes": ["The gradients are for atoms at rest. Vzz is the tensor's principal value of largest size. A coupling is the size of eQVzz/h, for the isotope's tabulated quadrupole moment Q (Stone, IAEA, INDC(NDS)-0833, 2021). A site's number counts its element's sites in the structure's order.", "Spin–orbit coupling is left out, which can move the gradients at and beside Pt. In our tests it moved some heavy elements' by next to nothing, and Bi's in Bi₂Se₃ by over half.", "At Ni, Rh, Al1 and Al2, a coarser mesh of k-points may change the gradient by up to a quarter, or by 0.04 × 10²¹ V/m² where it is small.", "We haven't compared a gradient at Pt with measurement, so the known error doesn't cover it.", "The gradients are those of the magnetic state, whose order, uneven filling of the orbitals or slight distortion can give a site a gradient or an asymmetry that the structure's symmetry forbids. Where it makes a site's atoms differ, the largest is given. An NQR line leaves out the hyperfine field of that order, which would split it."], "caution": "The crystal's structure or ground state is in some doubt; see the notes after the results.", "structure": {"cell": {"a": 4.209, "c": 20.655}, "sites": [["Ni", "3a", 0, 0, 0], ["Rh", "6c", 0, 0, 0.2491], ["Pt", "3b", 0, 0, 0.5], ["Al", "6c", 0, 0, 0.1208], ["Al", "6c", 0, 0, 0.3715]], "relaxed_in": "r²SCAN", "starting_structure": "a calculated one from the Alexandria database"}, "values": {"sites": {"Ni": {"Vzz_1e21_V_per_m2": -0.44, "asymmetry": 0.0, "isotope": "61Ni", "quadrupole_coupling_size_MHz": 1.71, "highest_NQR_line_MHz": 0.856}, "Rh": {"Vzz_1e21_V_per_m2": -0.28, "asymmetry": 0.0}, "Pt": {"Vzz_1e21_V_per_m2": 1.24, "asymmetry": 0.0, "Vzz_axis": "along c (towards a neighbouring Al)"}, "Al1": {"Vzz_1e21_V_per_m2": 0.57, "asymmetry": 0.0, "isotope": "27Al", "quadrupole_coupling_size_MHz": 2.02, "highest_NQR_line_MHz": 0.606}, "Al2": {"Vzz_1e21_V_per_m2": -0.52, "asymmetry": 0.0, "isotope": "27Al", "quadrupole_coupling_size_MHz": 1.83, "highest_NQR_line_MHz": 0.55}}}, "ground_state": {"method": "r²SCAN", "program": "our DFT code", "energy_above_hull_meV_per_atom": 70, "magnetic_order": "antiferromagnetic", "kind_of_order_is_decided_in_this_method": false}, "notes_on_the_results": {"notes": ["By Löwdin's projections in our DFT code, Pt's d orbitals hold 9.03 electrons, and dxy + dx²−y² − (dxz + dyz)/2 − dz² is 0.00, with z along the axis of Vzz. These counts move charge from anions to cations, so they compare only between sites with like neighbours, and to about 0.03 electron. A positive imbalance makes Vzz more positive, but uneven p orbitals, which aren't counted, often outweigh it.", "The gradient at Pt is what is left of large parts that cancel.", "The gradient at Ni is less sure than the known error says. In our repeats of gradients over 0.3 × 10²¹ V/m² that passed our other checks, our DFT code's and VASP's sizes differed by over a quarter at 17 of 48 sites of Ni, against 4% of the sites of most other elements.", "The remaining notes are on the crystal's structure and ground state.", "The magnetic order is undecided, since the lowest states are too close to rank with confidence. Only some starts reach its moments, and DFT often gives such a metal moments that the real one lacks, so this one's may not be real."]}, "run_times": {"this_property": ["Our DFT code, r²SCAN single point with electric field gradients (16 atoms, 1,024 k-points, spin-polarised): 42 s on 16 vCPUs (Intel Xeon).", "Our DFT code, r²SCAN single point with electric field gradients on a coarser k-mesh as a check (16 atoms, 432 k-points, spin-polarised): 3.0 min on 4 vCPUs (Intel Xeon).", "Our DFT code, r²SCAN single point (16 atoms, 432 k-points, spin-polarised): 25 s on 16 vCPUs (AMD EPYC).", "Together these used 30 vCPU-minutes."]}}